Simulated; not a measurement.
{"formula": "Y2Au5Al8Si2", "space_group": "Cmmm", "property": "relaxed structure and formation energy", "method": {"name": "r²SCAN", "program": "our DFT code", "known_error": "On alloys and other crystals with few anions or none in our tests, it missed measured formation enthalpies by 0.05 eV per atom and volumes by 1.5% on average. Its competing phases and elements may have used any of our builds. Put on one zero, their energies agreed within 0.13 meV per atom in nine of ten, but about one magnetic run in fifty ended in another state."}, "notes": ["A learned potential took the relaxation's first steps, and DFT finished it. No distortion of lower symmetry was looked for, except any that an order of spins or orbitals brings, so the crystal may be unstable against one.", "The values with spin–orbit coupling rest on a further run, with no atom moved. All the others leave it out. In our tests on six compounds, our DFT code and VASP differed by 0.01 eV per atom on average in the coupling's effect on the formation energy.", "The hull is built from a list of measured and predicted phases of these elements, in the same method. Most of those were relaxed by a learned potential and then loosely by DFT, which in a few left the potential's cell as it was.", "In our tests the cohesive energies of 22 transition metals missed by 0.4 eV per atom on average, and a compound carries its elements' errors in proportion.", "The states at the Fermi level are averaged over about 0.1 eV.", "A label such as Au1 counts that element's sites, in the structure's order.", "The formation energy is relative to hcp Y (ferromagnetic in r²SCAN, unlike the real metal; the moments lower that metal by about 40 meV per Y atom), fcc Au, fcc Al and diamond Si.", "Our list of phases has no other structure of this formula, so none was compared."], "structure": {"cell": {"a": 4.201, "b": 36.169, "c": 4.185}, "sites": [["Y", "4i", 0, 0.2032, 0], ["Au", "2c", 0.5, 0, 0.5], ["Au", "4i", 0, 0.084, 0], ["Au", "4j", 0, 0.3324, 0.5], ["Al", "4i", 0, 0.3737, 0], ["Al", "4i", 0, 0.4576, 0], ["Al", "4j", 0, 0.0422, 0.5], ["Al", "4j", 0, 0.1267, 0.5], ["Si", "4j", 0, 0.2659, 0.5]], "relaxed_in": "r²SCAN", "before_relaxation": {"source": "a guess, made by putting other elements into another crystal's structure, and relaxing or resizing it with learned potentials", "space_group": "Cmmm", "cell": {"a": 4.179, "b": 36.437, "c": 4.184}, "sites": [["Y", "4i", 0, 0.2039, 0], ["Au", "2c", 0.5, 0, 0.5], ["Au", "4i", 0, 0.0848, 0], ["Au", "4j", 0, 0.3321, 0.5], ["Al", "4i", 0, 0.3729, 0], ["Al", "4i", 0, 0.4577, 0], ["Al", "4j", 0, 0.0424, 0.5], ["Al", "4j", 0, 0.1273, 0.5], ["Si", "4j", 0, 0.2664, 0.5]]}}, "values": {"formation_energy_eV_per_atom": -0.64, "energy_above_hull_meV_per_atom": 1, "cohesive_energy_eV_per_atom": 4.37, "band_gap_eV": 0.0, "states_at_fermi_level_per_eV_per_atom": 0.34, "unenhanced_sommerfeld_coefficient_mJ_per_K2_per_mol_of_atoms": 0.79, "density_g_per_cm3": 7.49, "volume_Å3_per_atom": 18.7, "magnetic_order": "none", "formation_energy_with_spin_orbit_eV_per_atom": -0.679, "band_gap_with_spin_orbit_eV": 0.0, "states_at_fermi_level_with_spin_orbit_per_eV_per_atom": 0.32, "dimensions_of_bonding": 3, "is_polar": false, "nearest_neighbours_Å": {"Si–Si": 2.39, "Au–Si": 2.41, "Au–Al": 2.57, "Y–Si": 3.08}, "neighbours": {"Y": "6 Si (2 at 3.08 and 4 at 3.17 Å), 4 Au at 3.23 Å and 4 Al (2 at 3.47 and 2 at 3.49 Å)", "Au1 and Au2": "8 Al at 2.58 to 2.60 Å [cube]", "Au3": "1 Si at 2.41 Å, 4 Al at 2.57 Å and 4 Y at 3.23 Å", "Al1 and Al4": "4 Au at 2.57 to 2.60 Å, 5 Al at 2.96 to 3.06 Å and 2 Y at 3.47 to 3.49 Å", "Al2 and Al3": "4 Au at 2.58 to 2.60 Å and 6 Al at 2.96 to 3.07 Å", "Si": "2 Si at 2.39 Å, 1 Au at 2.41 Å and 6 Y (2 at 3.08 and 4 at 3.17 Å)"}, "shortest_distances_of_other_pairs_Å": {"Y–Y": 3.98}, "lowest_mixture_of_other_formulas": [{"formula": "Y2Au3Al4Si2", "space_group": "Cmmm", "share_of_atoms": 0.647, "formation_energy_eV_per_atom": -0.727, "structure_is_by_analogy": true}, {"formula": "AuAl2", "space_group": "Fm-3m", "share_of_atoms": 0.353, "formation_energy_eV_per_atom": -0.483, "structure_is_from": "the Materials Project"}], "energy_above_that_mixture_meV_per_atom": 1}, "notes_on_the_results": {"notes": ["The relaxed crystal is itself among the listed phases, one built by analogy with a form of Th₂Au₅Al₈Si₂.", "No lower state came from starting with parallel spins."]}, "run_times": {"relaxation_and_ground_state": ["The learned potential PET-MAD, first guess at the structure, which DFT may not use (17 atoms): 10 s on 4 vCPUs (AMD EPYC).", "Our DFT code, r²SCAN single point, 2 runs (17 atoms): 16 s (140 k-points, light settings) and 21 s (60 k-points, spin-polarised) on 4 vCPUs (AMD EPYC).", "Our DFT code, r²SCAN single point, 3 runs (17 atoms): from 10 s to 12 s (both of those: 140 k-points, spin-polarised, light settings) on 16 vCPUs (AMD EPYC), summing to 33 s.", "Our DFT code, r²SCAN relaxation, 2 runs (17 atoms, 5 steps): 13 s (140 k-points) and 19 s (288 k-points) on 16 vCPUs (AMD EPYC).", "Our DFT code, r²SCAN single point with band energies (17 atoms, 160 k-points, bands at 155 k-points): 19 s on 16 vCPUs (AMD EPYC).", "Our DFT code, r²SCAN single point with density of states (17 atoms, 77 k-points, 616-point k-mesh for the density of states): 11 s on 16 vCPUs (AMD EPYC).", "Our DFT code, r²SCAN+SOC single point with density of states (17 atoms, 77 k-points, 616-point k-mesh for the density of states): 50 s on 16 vCPUs (AMD EPYC).", "Together these used 42 vCPU-minutes."]}}